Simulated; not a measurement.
{"formula": "Zr2PdPt9", "space_group": "P4/mmm", "property": "electric field gradients and quadrupole couplings", "method": {"name": "r²SCAN", "program": "dft", "known_error": "In our tests on 74 crystals, 83 quadrupole couplings of various elements lay typically 10% from the measured ones, and within 25% four times in five, though small ones can be far off."}, "notes": ["Spin–orbit coupling is left out, which can move the gradients at and beside Pt. In our tests it moved some heavy elements' by next to nothing, and Bi's in Bi₂Se₃ by over half."], "caution": "Some of these results are doubtful; see the notes after them.", "values": {"sites": null}, "structure": {"cell": {"a": 3.995, "c": 11.97}, "sites": [["Zr", "2g", 0, 0, 0.3271], ["Pd", "1a", 0, 0, 0], ["Pt", "1c", 0.5, 0.5, 0], ["Pt", "2e", 0, 0.5, 0.5], ["Pt", "2h", 0.5, 0.5, 0.3333], ["Pt", "4i", 0, 0.5, 0.1664]], "relaxed_in": "r²SCAN", "starting_structure": "a calculated one from the Alexandria database"}, "ground_state": {"method": "r²SCAN", "program": "dft", "energy_above_hull_meV_per_atom": 7, "magnetic_order": "none"}, "notes_on_the_results": {"notes": ["The gradients are for atoms at rest. Vzz is the tensor's principal value of largest size, in 10²¹ V/m², and η its asymmetry. A site's number counts its element's sites in the structure's order. None is given as a value, since a gradient at Pt didn't settle.", "The gradient at Pt1 didn't settle, since its Vzz of about +2.68 changes by 0.82 on a coarser mesh of k-points.", "At Pt2, Vzz = −9.79 at right angles to c and η = 0.50.", "At Pt3, Vzz = −12.0 along c and η = 0.", "At Pt4, Vzz = −3.71 at right angles to c and η = 0.52. A coarser mesh of k-points changes it by 14%.", "By Löwdin's projections, Pt2's d orbitals hold 8.99 electrons, and dxy + dx²−y² − (dxz + dyz)/2 − dz² is +0.03, with z along the axis of Vzz; Pt3's d orbitals hold 8.96 electrons, and dxy + dx²−y² − (dxz + dyz)/2 − dz² is +0.02, with z along the axis of Vzz; Pt4's d orbitals hold 8.96 electrons, and dxy + dx²−y² − (dxz + dyz)/2 − dz² is +0.03, with z along the axis of Vzz. These counts move charge from anions to cations, so they compare only between sites with like neighbours, and to about 0.03 electron. A positive imbalance makes Vzz more positive, but uneven p orbitals, which aren't counted, often outweigh it.", "Vzz at other sites: Zr −0.90, Pd −2.08.", "At another element's site that isn't called unsure, a coarser mesh of k-points may change the gradient by up to a quarter, or by 0.04 × 10²¹ V/m² where it is small."]}, "run_times": {"this_property": ["r²SCAN single point with electric field gradients (12 atoms, 968 k-points, 800 eV cutoff): 53 s on 16 vCPUs (Intel Xeon).", "r²SCAN single point with electric field gradients (12 atoms, 486 k-points, 800 eV cutoff): 2.1 min on 4 vCPUs (Intel Xeon).", "r²SCAN single point (12 atoms, 486 k-points): 81 s on 4 vCPUs (Intel Xeon).", "Together these used 28 vCPU-minutes."]}}